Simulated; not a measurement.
{"formula": "GdLu3S6", "space_group": "P2_1/m", "property": "phonon spectrum", "method": {"name": "harmonic phonons by finite displacements in r²SCAN", "program": "The DFT code for the forces and phonopy 4.13 for the interpolation, with our own scripts for the force constants and sums", "known_error": "In our tests of r²SCAN on magnetic insulators, mostly with a U, the highest optical frequency at Γ, without any longitudinal shift, was typically 1% from the measured one and at worst 35% (17 crystals), and the entropy, which lacks the spins' part, up to 22% too low (4)."}, "notes": ["The force constants are from frozen waves at 8 distinct wavevectors, on a superlattice that is at least 7 Å across.", "The LO–TO splitting is from Born charges and ε∞ found by perturbation theory with PBEsol, on the crystal as relaxed in PBEsol, so the longitudinal modes and the highest frequency are less sure than the rest.", "The optical frequencies at Γ are without the shift of the longitudinal modes.", "On a superlattice under 10 Å across the displacements may be off by 5% or more, since it has few of the long waves on which they rest.", "The sums over the modes are given whether or not the crystal survives to each temperature, and leave out anharmonicity, thermal expansion and the spins' part.", "An instability between the calculated wavevectors could be missed, as could a weak one to a uniform strain.", "The Debye temperature is that of a Debye spectrum with the same mean frequency, and can lie far from the usual one, which rests on the sound waves.", "The dispersion's lines are in the reciprocal axes of the conventional cell, and run from Γ up to the wave that doubles the primitive cell. A point with * is interpolated, which is least sure for the lowest branches, and can make a real mode imaginary. At ζ = 0 the longitudinal modes have their shift for that direction. On a superlattice under 10 Å across, a low mode with * can be off by half or more, as one was in our test of HfVGe.", "Wavevectors q are in the reciprocal axes of the conventional cell.", "The remaining notes are on the crystal's structure and ground state.", "The gap in r²SCAN is typically 20 to 30% too narrow, by our tests.", "r²SCAN can choose the wrong magnetic order, or give one to a crystal that really has none."], "caution": "The crystal's structure or ground state is in some doubt; see the notes after the results.", "values": {"has_imaginary_modes": false, "highest_frequency_cm-1": 357, "optical_frequencies_at_gamma_cm-1": [41, 59, 60, 62, 63, 66, 68, 69, 70, 71, 76, 78, 96, 97, 110, 114, 119, 122, 124, 130, 149, 174, 177, 184, 186, 188, 203, 203, 205, 207, 211, 220, 220, 222, 224, 228, 230, 231, 234, 240, 240, 250, 254, 255, 257, 257, 263, 274, 286, 291, 302, 304, 312, 312, 341, 343, 354], "highest_longitudinal_frequency_at_gamma_cm-1": 355, "frequencies_at_zone_boundary_cm-1": {"q = (1/2, 0, 0)": [27, 32, 34, 41, 56, 57, 58, 60, 68, 69, 71, 71, 73, 74, 76, 87, 94, 95, 119, 120, 128, 129, 139, 142, 174, 176, 186, 190, 197, 197, 200, 201, 214, 218, 220, 221, 222, 226, 229, 234, 235, 238, 242, 246, 251, 253, 257, 263, 265, 271, 278, 288, 297, 303, 307, 311, 323, 341, 348, 353], "q = (0, 0, 1/2)": [35, 35, 36, 40, 46, 57, 63, 68, 68, 70, 71, 73, 73, 76, 76, 77, 87, 92, 113, 118, 134, 136, 137, 139, 173, 178, 185, 189, 198, 199, 206, 210, 213, 213, 219, 221, 223, 226, 230, 231, 232, 234, 245, 250, 250, 254, 256, 257, 271, 275, 285, 286, 295, 301, 303, 306, 327, 338, 354, 357], "q = (1/2, 0, 1/2)": [35, 39, 44, 45, 48, 58, 60, 61, 61, 68, 70, 71, 72, 77, 81, 83, 97, 100, 107, 110, 130, 134, 134, 148, 172, 182, 184, 188, 190, 199, 206, 206, 209, 213, 218, 220, 223, 225, 227, 229, 235, 241, 241, 250, 253, 254, 257, 264, 268, 276, 281, 288, 294, 299, 308, 310, 328, 338, 349, 354], "q = (0, 1/2, 0)": [67, 67, 73, 73, 74, 74, 76, 76, 82, 82, 84, 84, 92, 92, 96, 96, 113, 113, 130, 130, 144, 144, 145, 145, 174, 174, 196, 196, 210, 210, 213, 213, 221, 221, 225, 225, 230, 230, 239, 239, 243, 243, 251, 251, 261, 261, 269, 269, 276, 276, 290, 290, 294, 294, 306, 306, 315, 315, 326, 326], "q = (0, 1/2, 1/2)": [67, 67, 70, 70, 74, 74, 76, 76, 83, 83, 88, 88, 89, 89, 97, 97, 117, 117, 126, 126, 140, 140, 150, 150, 174, 174, 196, 196, 208, 208, 216, 216, 218, 218, 222, 222, 231, 231, 239, 239, 246, 246, 251, 251, 262, 262, 267, 267, 278, 278, 285, 285, 293, 293, 311, 311, 313, 313, 326, 326], "q = (1/2, 1/2, 1/2)": [68, 68, 69, 69, 73, 73, 78, 78, 82, 82, 85, 85, 94, 94, 99, 99, 113, 113, 129, 129, 135, 135, 154, 154, 173, 173, 197, 197, 209, 209, 215, 215, 218, 218, 221, 221, 229, 229, 240, 240, 245, 245, 255, 255, 260, 260, 274, 274, 274, 274, 282, 282, 293, 293, 311, 311, 312, 312, 327, 327], "q = (1/2, 1/2, 0)": [69, 69, 71, 71, 74, 74, 80, 80, 82, 82, 83, 83, 91, 91, 95, 95, 118, 118, 125, 125, 141, 141, 150, 150, 172, 172, 196, 196, 211, 211, 213, 213, 217, 217, 225, 225, 232, 232, 239, 239, 246, 246, 248, 248, 260, 260, 272, 272, 282, 282, 283, 283, 292, 292, 310, 310, 312, 312, 326, 326]}, "dispersion_cm-1": {"(ζ, 0, 0)": {"ζ = 0": [0, 0, 0, 41, 59, 60, 62, 64, 66, 68, 69, 70, 71, 75, 78, 96, 97, 110, 115, 119, 123, 124, 130, 149, 174, 180, 186, 188, 195, 203, 203, 205, 207, 220, 220, 222, 224, 226, 230, 231, 234, 238, 240, 250, 251, 254, 255, 257, 263, 274, 280, 288, 292, 302, 306, 312, 320, 341, 346, 354], "ζ = 1/4*": [16, 19, 36, 39, 52, 57, 58, 59, 67, 70, 71, 72, 73, 75, 80, 89, 96, 103, 117, 119, 127, 128, 131, 147, 173, 179, 186, 188, 196, 200, 200, 204, 210, 220, 220, 222, 223, 225, 230, 234, 236, 237, 239, 248, 251, 253, 257, 260, 263, 272, 282, 286, 294, 304, 306, 312, 322, 341, 347, 353], "ζ = 1/2": [27, 32, 34, 41, 56, 57, 58, 60, 68, 69, 71, 71, 73, 74, 76, 87, 94, 95, 119, 120, 128, 129, 139, 142, 174, 176, 186, 190, 197, 197, 200, 201, 214, 218, 220, 221, 222, 226, 229, 234, 235, 238, 242, 246, 251, 253, 257, 263, 265, 271, 278, 288, 297, 303, 307, 311, 323, 341, 348, 353]}, "(0, ζ, 0)": {"ζ = 0": [0, 0, 0, 41, 59, 60, 62, 63, 66, 68, 69, 70, 71, 75, 78, 96, 97, 110, 114, 119, 122, 124, 130, 149, 174, 177, 184, 188, 203, 203, 205, 206, 211, 220, 220, 222, 223, 228, 230, 231, 233, 240, 240, 249, 250, 255, 257, 257, 263, 274, 286, 291, 295, 302, 304, 312, 313, 341, 343, 354], "ζ = 1/4*": [45, 47, 64, 65, 67, 70, 76, 78, 83, 87, 87, 89, 93, 93, 98, 99, 108, 109, 118, 118, 122, 130, 130, 134, 170, 177, 189, 196, 198, 211, 212, 216, 219, 219, 226, 226, 228, 231, 232, 235, 235, 245, 248, 251, 256, 263, 263, 265, 275, 276, 278, 290, 292, 298, 299, 306, 309, 328, 332, 337], "ζ = 1/2": [67, 67, 73, 73, 74, 74, 76, 76, 82, 82, 84, 84, 92, 92, 96, 96, 113, 113, 130, 130, 144, 144, 145, 145, 174, 174, 196, 196, 210, 210, 213, 213, 221, 221, 225, 225, 230, 230, 239, 239, 243, 243, 251, 251, 261, 261, 269, 269, 276, 276, 290, 290, 294, 294, 306, 306, 315, 315, 326, 326]}, "(0, 0, ζ)": {"ζ = 0": [0, 0, 0, 41, 59, 60, 62, 63, 66, 68, 69, 70, 71, 75, 78, 96, 97, 110, 115, 119, 122, 124, 131, 149, 174, 178, 186, 188, 197, 203, 203, 207, 210, 219, 220, 220, 222, 224, 230, 231, 234, 235, 240, 250, 254, 255, 257, 257, 263, 274, 282, 288, 292, 302, 305, 312, 315, 341, 354, 355], "ζ = 1/4*": [19, 20, 37, 40, 52, 53, 60, 64, 65, 70, 71, 71, 73, 76, 80, 90, 94, 101, 112, 117, 126, 130, 137, 145, 174, 178, 186, 188, 197, 201, 204, 210, 210, 216, 220, 221, 222, 225, 231, 231, 233, 234, 242, 250, 252, 254, 256, 257, 267, 274, 284, 287, 293, 302, 305, 306, 323, 340, 354, 356], "ζ = 1/2": [35, 35, 36, 40, 46, 57, 63, 68, 68, 70, 71, 73, 73, 76, 76, 77, 87, 92, 113, 118, 134, 136, 137, 139, 173, 178, 185, 189, 198, 199, 206, 210, 213, 213, 219, 221, 223, 226, 230, 231, 232, 234, 245, 250, 250, 254, 256, 257, 271, 275, 285, 286, 295, 301, 303, 306, 327, 338, 354, 357]}}, "density_of_states": {"bin_width_cm-1": 20, "percent_of_modes": [0, 1, 3, 12, 10, 5, 6, 2, 3, 4, 9, 12, 8, 7, 7, 5, 4, 1]}, "mean_frequency_cm-1": 187, "mean_frequency_by_element_cm-1": {"Gd": 103, "Lu": 104, "S": 242}, "debye_temperature_of_the_mean_frequency_K": 358, "widest_gap_cm-1": 16, "branch_groups": [{"branches": 24, "range_cm-1": [0, 154], "kinetic_energy_percent": {"Lu": 68, "Gd": 24}}, {"branches": 36, "range_cm-1": [170, 357], "kinetic_energy_percent": {"S": 94}}], "zero_point_energy_meV_per_atom": 34.7, "vibrational_free_energy_meV_per_atom": {"50 K": 34, "100 K": 30, "200 K": 13, "298 K": -16, "600 K": -145, "1000 K": -376}, "vibrational_entropy_J_per_K_mol_atoms": {"50 K": 3.6, "100 K": 10.7, "200 K": 23.2, "298 K": 32.1, "600 K": 48.8, "1000 K": 61.4}, "isochoric_heat_capacity_J_per_K_mol_atoms": {"50 K": 6.7, "100 K": 14.3, "200 K": 21.1, "298 K": 23.0, "600 K": 24.4, "1000 K": 24.8}, "isochoric_specific_heat_at_298_K_J_per_g_K": 0.263, "mean_on_site_force_constant_N_per_m": {"Gd": 112, "Lu": 141, "S": 117}, "rms_displacement_along_one_axis_at_298_K_Å": {"Gd": 0.082, "Lu": 0.083, "S": 0.084}, "rms_displacement_along_one_axis_at_0_K_Å": {"Gd": 0.035, "Lu": 0.034, "S": 0.049}, "rms_displacement_by_axis_at_298_K_Å": {"Gd": {"a": 0.083, "b": 0.077, "c": 0.085}, "Lu": {"a": 0.088, "b": 0.081, "c": 0.083}, "S": {"a": 0.084, "b": 0.085, "c": 0.083}}}, "structure": {"cell": {"a": 10.881, "b": 3.884, "c": 11.114, "beta": 109.04}, "sites": [["Gd", "2e", 0.0472, 0.25, 0.1941], ["Lu", "2e", 0.161, 0.25, 0.5859], ["Lu", "2e", 0.4383, 0.25, 0.333], ["Lu", "2e", 0.6815, 0.25, 0.0014], ["S", "2e", 0.1153, 0.25, 0.9635], ["S", "2e", 0.3948, 0.25, 0.5602], ["S", "2e", 0.4769, 0.25, 0.1126], ["S", "2e", 0.7379, 0.25, 0.7728], ["S", "2e", 0.8038, 0.25, 0.2507], ["S", "2e", 0.9188, 0.25, 0.5945]], "relaxed_in": "r²SCAN", "starting_structure": "a measured one from the Crystallography Open Database"}, "ground_state": {"method": "r²SCAN", "program": "dft", "energy_above_hull_meV_per_atom": 3, "magnetic_order": "ferromagnetic", "kind_of_order_is_decided_in_this_method": false}, "notes_on_the_results": {"notes": ["The zone's boundary is listed only where a wave doubles the cell. The softest mode there has 56% of its kinetic energy on Lu, 23% on Gd and 21% on S, and moves the atoms mostly along b.", "The forces are those of its calculated ferromagnetic order at 0 K.", "The remaining notes are on the crystal's structure and ground state.", "The magnetic order is undecided, since the lowest states are too close to rank with confidence.", "The gap depends on the order: in r²SCAN and on the same k-points, another state, with opposed spins and no net moment, has a gap that is 0.05 eV wider."]}, "run_times": {"this_property": ["r²SCAN single point, 161 runs (spin-polarised): from 44 s (20 atoms, 96 k-points) to 4.8 min (40 atoms, 48 k-points) on 16 vCPUs, summing to 6.0 h.", "PBEsol single point (20 atoms, 24 k-points, spin-polarised): 29 s on 4 vCPUs (AMD EPYC).", "PBEsol single point, 2 runs (20 atoms, spin-polarised): 19 s (90 k-points) and 26 s (128 k-points) on 16 vCPUs (AMD EPYC).", "PBEsol relaxation (20 atoms, 48 k-points, spin-polarised, 6 steps): 26 s on 16 vCPUs (AMD EPYC).", "PBEsol single point with band energies, 2 runs (20 atoms, 90 k-points, spin-polarised): 18 s (bands at 5 k-points) and 54 s (bands at 114 k-points) on 16 vCPUs (AMD EPYC).", "PBEsol DFPT permittivity and Born charges with their ground state (20 atoms, 56 k-points, further k-points of its own for the field's response, spin-polarised): 3.5 min on 16 vCPUs (AMD EPYC).", "phonopy, phonon spectrum and thermal properties from given force constants (20 atoms): 4 s on 4 vCPUs (AMD EPYC).", "phonopy, phonon density of states from given force constants (20 atoms): 2 s on 4 vCPUs (AMD EPYC).", "phonopy, phonon dispersion from given force constants (20 atoms): 2 s on 4 vCPUs (AMD EPYC).", "Together these used 98 vCPU-hours."]}}